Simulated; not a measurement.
{"formula": "Mg2SiO4", "space_group": "Imma", "property": "point defect", "of": {"defect": "Si on Mg's site", "site": ["Mg", "8g", 0.25, 0.6275, 0.25]}, "method": {"name": "r²SCAN supercell at one k-point, searched from several starting structures in PBEsol, relaxed in VASP, given its energies by single points in our DFT code, corrected for its size, and set against HSE06's band edges", "program": "VASP 6.6.1 for the supercells' structures, with our DFT code for their energies, our DFT code for the band edges and the permittivity, and pydefect 0.10.1 for the correction", "known_error": "This sort of defect wasn't checked systematically, but donors' levels deeper than 0.1 eV were 0.4 eV from measured ones on average, and anion vacancies' 0.6 eV; formation energies were 0.5 eV off for Schottky and Frenkel pairs, nearly all in halides, and a like calculation of neutral oxygen vacancies was 0.8 eV off. All those tests but the oxygen vacancies' had VASP's energies for the supercells, and not our DFT code's. The cells weren't relaxed again in our DFT code, which would usually change the energies only slightly. A capture's relaxation and emission peak are more sensitive to that."}, "notes": ["The remaining notes are on the crystal's structure and ground state.", "The measured crystal that matches it was made under high pressure, and may be only metastable at normal pressure.", "A real form can lie above another if it is made at high pressure or temperature. DFT can also misrank two forms, as r²SCAN puts rutile above anatase, and hcp Co above bcc.", "The gap in r²SCAN is typically 20 to 30% too narrow, by our tests."], "caution": "Some of these results are doubtful; see the notes after them.", "values": {"host_band_gap_eV": 6.63, "stable_charges": [2, 0], "further_charges_may_be_stable": true, "transition_levels": [{"charges": "+2/0", "above_valence_band_eV": 4.77, "below_conduction_band_eV": 1.86}], "formation_energy_with_fermi_level_at_valence_band_top_eV": {"+2": -5.5, "+1": -0.63, "0": 4.04}, "formation_energy_with_fermi_level_in_mid_gap_eV": 1.13, "growth_for_these_energies": {"favours_the_defect": "most", "chemical_potentials_from_elements_at_0_K_eV": {"Si": 0.0, "Mg": -1.35}, "in_equilibrium_with": ["the phases into which the crystal would decompose, in its place", "elemental Si", "solid MgSiO₃ from the Materials Project"]}, "opposite_growth": {"chemical_potentials_from_elements_at_0_K_eV": {"Si": -7.13, "Mg": -4.92}, "in_equilibrium_with": ["the phases into which the crystal would decompose, in its place", "O₂ gas at 1000 K and 1 bar", "solid Mg₁₄Si₅O₂₄"], "adds_to_formation_energy_eV": 3.56}, "capture_of_a_carrier": {"charge_before": 0, "captures": "hole", "zero_phonon_line_eV": 4.67, "relaxation_energy_eV": 1.67, "mean_phonon_energy_meV": 74, "huang_rhys_factor": 22.6, "classical_barrier_to_nonradiative_capture_eV": 1.35, "emission_peak_if_radiative_eV": 3.0, "emission_width_at_300_K_eV": 0.87}}, "structure": {"cell": {"a": 5.7, "b": 11.439, "c": 8.248}, "sites": [["Mg", "4a", 0, 0, 0], ["Mg", "4e", 0, 0.25, 0.0289], ["Mg", "8g", 0.25, 0.6275, 0.25], ["Si", "8h", 0, 0.1198, 0.3831], ["O", "4e", 0, 0.25, 0.2828], ["O", "4e", 0, 0.25, 0.7826], ["O", "8h", 0, 0.0098, 0.2553], ["O", "16j", 0.239, 0.1227, 0.4926]], "relaxed_in": "r²SCAN", "starting_structure": "a measured one from the Crystallography Open Database"}, "ground_state": {"method": "r²SCAN", "program": "our DFT code", "energy_above_hull_meV_per_atom": 38, "magnetic_order": "none"}, "notes_on_the_results": {"notes": ["Charges from +2 to 0 were calculated, in a supercell of 112 atoms whose images lie 10.0 Å apart. There, at one mean-value k-point, away from Γ, VASP relaxed eleven defect structures with PBEsol, and then, with r²SCAN, the best at each charge that the defect held. A relaxation stops, often at its first step in the second functional, once it is predicted to gain under 4 meV more in the first or 8 meV in the second, and that gain is counted. One that runs out of steps may have up to 50 meV left. The size correction (after Kumagai and Oba) uses a static permittivity of 7.4 to 7.9 by axis. Of three sites it is on the one that is lowest at a charge of +2, by 0.65 and 1.15 eV in PBEsol. Its other charges were started only there, and on another site its levels may differ.", "Aligned by the mean electrostatic potential, HSE06's valence-band top lies 0.90 eV below r²SCAN's, and its conduction-band bottom 0.18 eV above r²SCAN's, whose gap is 5.56 eV with the supercell's settings. Unless it is said below, a deep level stays put while those edges move, so its depth changes by that edge's shift.", "The formation energies and levels are from single points in our DFT code with r²SCAN, at the same k-point, on the structures that VASP relaxed: the perfect cell's and the defect's at charges of +2, +1 and 0. The elements' energies are our DFT code's too, as the chemical potentials are. The structures, the spins, the orbitals that decide which states count and the relaxation that follows a capture are VASP's. So are r²SCAN's own gap and band edges above, and the energy by which the perfect crystal traps a carrier, which therefore compares only roughly with the energies here.", "The level (+2/0) takes more than one electron at once (negative U), and there the charge +1 lies 0.10 eV higher.", "At a charge of +2, it has 6 O at 1.75 to 1.93 Å, where Mg had 6 O at 2.02 to 2.12 Å. At a charge of 0, it has 3 O at 1.76 to 2.29 Å, where Mg had 6 O at 2.02 to 2.12 Å (of which 3 O are now 2.33 to 2.67 Å away), and lies 0.3 Å off the site.", "Lower forms of this crystal don't count as competing phases. So where a listed phase is only such a form with defects in it, as judged by its atoms' distances to their neighbours, its energy is raised by this crystal's height above that form. These energies put the crystal 11 meV per atom above its competing phases of other formulas, which is within the functional's error, so it is taken as level with them, which narrows the chemical potentials' range or fixes them.", "At a charge of 0 the defect can capture a hole from the valence-band top, which frees 4.67 eV. The atoms then move, by 2.1 amu^½ Å in mass-weighted distance, and give 1.67 eV to phonons, so the emission peaks at 3.00 eV. Of that relaxation, 0.42 eV is the correction for the cell's size, mostly for the ions' polarisation beyond it. The motion and its forces are only those within the cell. By the forces that set off that motion, the phonons' mean energy is 74 meV, and so the Huang–Rhys factor is 23. That makes the band 0.83 eV wide at half its height in the cold, and 0.87 eV at 300 K. The two states' parabolas cross 1.4 eV up, which is the classical barrier to capture without light. Any error in HSE06's gap passes into these energies. This capture is at the level (+1/0), 4.67 eV above the valence-band top and 1.96 eV below the conduction-band bottom. That isn't among the levels above, since the state at a charge of +1 misses being stable by 0.10 eV where it comes nearest. In that state, with one unpaired electron and 50% of the atoms' spin on one Si, it has 4 O at 1.68 to 2.08 Å, where Mg had 6 O at 2.02 to 2.12 Å (of which 2 O are now 2.49 Å away), and lies 0.3 Å off the site. Stiff modes rule the phonons' mean energy, so the Huang–Rhys factor is a lower bound. The hole is taken from its band's edge, though by this method it first traps itself in this crystal, by 1.04 eV, which would lower the zero-phonon line by as much. In our tests in GaN, this method's emission peaks were 0.15 to 0.9 eV too low.", "No run was made at a negative charge, since the search stops where PBEsol shows no level of the defect's own for more electrons, so such a state isn't ruled out.", "O₂ is taken as no richer than at 1000 K and 1 bar, and all else is at 0 K. With the Fermi level less than 2.75 eV above the valence-band top its energy is below zero, so it would form until it had pushed the Fermi level back.", "Only the nearest neighbours are listed, so longer bonds may be left out. HSE06 often makes so wide a gap too narrow, by a few tenths of an eV or, in the widest, by over 2 eV, so levels may lie further from one edge or both than is given, and one just inside the true gap may be missed. The edges' error also passes into the formation energies of charged states, and of those with a shallow or localised carrier.", "The remaining notes are on the crystal's structure and ground state.", "The crystal lies 38 meV per atom above another structure of this formula, a measured one (COD 9014297) in space group Pnma."]}, "run_times": {"this_property": ["Our DFT code, r²SCAN single point, 5 runs: from 9 s (28 atoms, 32 k-points) to 2.2 min (112 atoms, 1 k-point, spin-polarised, charged cell) on 4 vCPUs (Intel Xeon), summing to 5.9 min.", "Our DFT code, HSE06 single point (28 atoms, 32 k-points): 71 s on 16 vCPUs (AMD EPYC).", "Our DFT code, r²SCAN single point with band energies (28 atoms, 75 k-points, bands at 4 k-points): 12 s on 4 vCPUs (Intel Xeon 6975P-C).", "Our DFT code, r²SCAN DFPT Γ-point phonons, permittivity and Born charges with their ground state (28 atoms, 32 k-points, further k-points of its own for the field's response): 82 s on 4 vCPUs (AMD EPYC 9R05).", "pydefect, finite-size charge corrections, 10 runs: 2 to 3 s each on 4 vCPUs (Intel Xeon), summing to 22 s.", "Its runs, timed or not, include those on the perfect crystal, and any on an element, but not those behind its hull of competing phases."]}}